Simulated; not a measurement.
{"formula": "Ca2Ni3CuGe4", "space_group": "P-4m2", "property": "orbital make-up of the electronic states", "method": {"name": "r²SCAN, with Löwdin's projections of the states", "program": "our DFT code", "known_error": "In our tests on 61 crystals, our DFT code and VASP agreed within 0.05 eV on a centre and 1 point on a share nine times in ten, but another choice of orbitals often changes a share by 10 to 60% of itself, and typically moves a centre by 0.1 eV, or by 0.3 for an early metal's d and 0.7 for a metal's p."}, "notes": ["Our DFT code projects the states on free atoms' orbitals, made orthogonal by Löwdin's method, and our own script averages over energy, so counts and shares are approximate.", "A shell's centre is the mean energy of the middle 80% of its filled states, over all its element's atoms, and its marks are the means around their 10% and 90% points. Its count includes its share of the bonds, so a formally empty shell has one too.", "Energies are from the Fermi level, and states are counted down to −12 eV, or −17 for Ge 4s and Ge 4p. A shell may have gaps between its marks, so its centre is a mean and needn't be a level. Weight in a distant band can pull a mark far out, and the centre too.", "Densities of states are of both spins, and are converged to about 5%, except beside narrow peaks and in dips. Those at the Fermi level are averaged over about 0.1 eV, so beside a steep edge they take in its tail.", "The rest of the states lies in shells that aren't named, such as most elements' outer s, or in no orbital, as between the atoms. Most metals' empty p shells aren't projected on, so their neighbours' counts and shares take in part of that weight.", "The empty d shell of Ca is projected on for the shares, and not for the counts.", "The d shell of Ca is wide enough to take in part of the neighbours' states, so its weight at the Fermi level can be too high."], "structure": {"cell": {"a": 4.107, "c": 9.694}, "sites": [["Ca", "2g", 0, 0.5, 0.2497], ["Ni", "1a", 0, 0, 0], ["Ni", "2g", 0, 0.5, 0.6246], ["Cu", "1b", 0.5, 0.5, 0], ["Ge", "1c", 0.5, 0.5, 0.5], ["Ge", "1d", 0, 0, 0.5], ["Ge", "2g", 0, 0.5, 0.8693]], "relaxed_in": "r²SCAN", "starting_structure": "a calculated one from the Alexandria database"}, "values": {"filled_shells": {"Ni 3d": {"electrons_per_atom": 8.9, "centre_eV": -2.04, "lower_mark_eV": -3.4, "upper_mark_eV": -0.9}, "Cu 3d": {"electrons_per_atom": 9.7, "centre_eV": -3.52, "lower_mark_eV": -4.4, "upper_mark_eV": -2.3}, "Ge 4s": {"electrons_per_atom": 1.6, "centre_eV": -8.91, "lower_mark_eV": -10.9, "upper_mark_eV": -3.8}, "Ge 4p": {"electrons_per_atom": 3.3, "centre_eV": -3.22, "lower_mark_eV": -6.1, "upper_mark_eV": -0.6}}, "states_at_the_fermi_level_per_eV_per_atom": 0.47, "mean_states_per_eV_per_atom_in_ranges_from_the_fermi_level": {"−1.5 to 0 eV": 0.68, "−0.3 to 0 eV": 0.51, "0 to 0.3 eV": 0.45, "0 to 1.5 eV": 0.37}, "shares_at_the_fermi_level_percent": {"Ge 4p": 37, "Ni 3d": 33, "Ca 3d": 15, "Cu 3d": 3, "Ge 4s": 3, "the rest": 8}, "states_at_the_fermi_level_per_eV_per_atom_of_its_element": {"Ca 3d": 0.35, "Ni 3d": 0.52, "Cu 3d": 0.16, "Ge 4s": 0.036, "Ge 4p": 0.43}}, "ground_state": {"method": "r²SCAN", "program": "our DFT code", "energy_above_hull_meV_per_atom": 29, "magnetic_order": "none"}, "notes_on_the_results": {"notes": ["Within 1.5 eV of the Fermi level the density of states, per eV and atom and averaged over about 0.1 eV, is highest (0.93) at the lower end of that range. Within 1.5 eV of the Fermi level it is lowest (0.27) at the upper end of that range."]}, "run_times": {"this_property": ["Our DFT code, r²SCAN single point with density of states, 2 runs (10 atoms, 324 k-points, 1,792-point k-mesh for the density of states): 30 to 40 s each on 16 vCPUs (AMD EPYC).", "Of these, the runs added for the analysis of the shells (methods run: r²SCAN) used 8.0 vCPU-minutes.", "Of these, the runs added for the analysis of the Fermi level (methods run: r²SCAN) used 11 vCPU-minutes.", "A calculation may also rest on runs that weren't added for it."]}}